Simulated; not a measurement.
{"formula": "ZnInON", "space_group": "Pca2_1", "property": "phonon spectrum", "method": {"name": "harmonic phonons by finite displacements in r²SCAN", "program": "The DFT code for the forces and phonopy 4.13 for the interpolation, with our own scripts for the force constants and sums", "known_error": "In our tests of r²SCAN on insulators without moments, the highest optical frequency at Γ, without any longitudinal shift, was typically 1.3% from the measured one (91 crystals) and the entropy at 298 K 1.2% (62), with nine in ten within about 6 and 4%, but one soft polar mode was 30% too low."}, "notes": ["The force constants are from frozen waves at 8 distinct wavevectors, on a superlattice that is at least 10 Å across.", "The LO–TO splitting is from Born charges and ε∞ found by perturbation theory with r²SCAN.", "The optical frequencies at Γ are without the shift of the longitudinal modes.", "The sums over the modes are given whether or not the crystal survives to each temperature, and leave out anharmonicity and thermal expansion.", "An instability between the calculated wavevectors could be missed, as could a weak one to a uniform strain.", "The Debye temperature is that of a Debye spectrum with the same mean frequency, and can lie far from the usual one, which rests on the sound waves.", "The dispersion's lines are in the reciprocal axes of the conventional cell, and run from Γ up to the wave that doubles the primitive cell. A point with * is interpolated, which is least sure for the lowest branches, and can make a real mode imaginary. At ζ = 0 the longitudinal modes have their shift for that direction.", "Wavevectors q are in the reciprocal axes of the conventional cell.", "The remaining notes are on the crystal's structure and ground state.", "The gap of an oxide of Zn, Cd, In or tetravalent Sn in r²SCAN is often half the real one."], "structure": {"cell": {"a": 5.875, "b": 6.817, "c": 5.464}, "sites": [["Zn", "4a", 0.0842, 0.1222, 0], ["In", "4a", 0.0801, 0.6324, 0.0019], ["O", "4a", 0.0925, 0.1096, 0.6263], ["N", "4a", 0.0721, 0.6387, 0.6116]], "relaxed_in": "r²SCAN", "starting_structure": "a calculated one from the Open Quantum Materials Database"}, "values": {"has_imaginary_modes": false, "highest_frequency_cm-1": 624, "optical_frequencies_at_gamma_cm-1": [85, 90, 92, 116, 116, 120, 123, 123, 129, 155, 157, 157, 158, 158, 203, 204, 217, 219, 220, 232, 235, 337, 377, 392, 392, 401, 413, 432, 436, 448, 452, 469, 471, 494, 521, 545, 545, 546, 564, 568, 578, 581, 590, 596, 599], "highest_longitudinal_frequency_at_gamma_cm-1": 616, "frequencies_at_zone_boundary_cm-1": {"q = (0, 1/2, 0)": [53, 57, 76, 78, 107, 118, 123, 126, 127, 133, 134, 141, 143, 146, 149, 156, 168, 172, 208, 209, 217, 218, 218, 221, 340, 380, 387, 394, 406, 437, 448, 457, 457, 462, 478, 497, 524, 528, 544, 547, 550, 565, 570, 575, 589, 590, 594, 624], "q = (1/2, 0, 0)": [61, 61, 74, 74, 83, 83, 116, 116, 120, 120, 129, 129, 151, 151, 157, 157, 160, 160, 216, 216, 221, 221, 235, 235, 354, 354, 410, 410, 421, 421, 436, 436, 443, 443, 467, 467, 513, 513, 552, 552, 573, 573, 580, 580, 585, 585, 607, 607], "q = (0, 0, 1/2)": [66, 66, 68, 68, 90, 90, 95, 95, 114, 114, 118, 118, 144, 144, 146, 146, 166, 166, 230, 230, 232, 232, 244, 244, 383, 383, 386, 386, 415, 415, 424, 424, 461, 461, 467, 467, 522, 522, 536, 536, 576, 576, 584, 584, 591, 591, 600, 600], "q = (0, 1/2, 1/2)": [80, 80, 87, 87, 99, 99, 105, 105, 110, 110, 115, 115, 154, 154, 158, 158, 183, 183, 191, 191, 233, 233, 236, 236, 381, 381, 390, 390, 410, 410, 447, 447, 462, 462, 471, 471, 525, 525, 539, 539, 567, 567, 589, 589, 596, 596, 598, 598], "q = (1/2, 1/2, 0)": [80, 80, 86, 86, 99, 99, 102, 102, 126, 126, 137, 137, 164, 164, 165, 165, 178, 178, 187, 187, 215, 215, 221, 221, 356, 356, 411, 411, 421, 421, 438, 438, 460, 460, 474, 474, 516, 516, 553, 553, 568, 568, 574, 574, 591, 591, 608, 608], "q = (1/2, 0, 1/2)": [90, 90, 90, 90, 98, 98, 98, 98, 115, 115, 115, 115, 120, 120, 120, 120, 195, 195, 195, 195, 247, 247, 247, 247, 389, 389, 389, 389, 423, 423, 423, 423, 462, 462, 462, 462, 530, 530, 530, 530, 574, 574, 574, 574, 601, 601, 601, 601], "q = (1/2, 1/2, 1/2)": [94, 94, 94, 94, 104, 104, 104, 104, 122, 122, 122, 122, 127, 127, 127, 127, 212, 212, 212, 212, 222, 222, 222, 222, 388, 388, 388, 388, 426, 426, 426, 426, 472, 472, 472, 472, 530, 530, 530, 530, 572, 572, 572, 572, 602, 602, 602, 602]}, "dispersion_cm-1": {"(ζ, 0, 0)": {"ζ = 0": [0, 0, 0, 85, 90, 92, 115, 116, 120, 123, 123, 129, 155, 157, 157, 158, 158, 203, 204, 217, 220, 220, 232, 235, 337, 391, 392, 401, 413, 428, 432, 447, 448, 453, 469, 471, 494, 545, 545, 546, 564, 565, 578, 581, 589, 596, 596, 599], "ζ = 1/4*": [36, 37, 76, 80, 95, 104, 105, 107, 116, 118, 119, 129, 140, 143, 160, 160, 164, 197, 212, 213, 222, 226, 230, 230, 342, 372, 409, 412, 412, 421, 433, 442, 445, 447, 468, 470, 500, 529, 545, 561, 563, 570, 574, 585, 586, 589, 603, 603], "ζ = 1/2": [61, 61, 74, 74, 83, 83, 116, 116, 120, 120, 129, 129, 151, 151, 157, 157, 160, 160, 216, 216, 221, 221, 235, 235, 354, 354, 410, 410, 421, 421, 436, 436, 443, 443, 467, 467, 513, 513, 552, 552, 573, 573, 580, 580, 585, 585, 607, 607]}, "(0, ζ, 0)": {"ζ = 0": [0, 0, 0, 85, 90, 92, 115, 116, 120, 123, 123, 129, 155, 157, 157, 158, 158, 203, 204, 217, 219, 220, 232, 235, 337, 377, 392, 392, 401, 432, 436, 448, 452, 469, 470, 494, 521, 524, 545, 545, 546, 564, 568, 578, 590, 590, 596, 616], "ζ = 1/4*": [31, 32, 70, 94, 97, 98, 105, 112, 122, 133, 136, 138, 142, 144, 156, 164, 172, 180, 211, 213, 215, 217, 228, 230, 338, 378, 389, 393, 404, 439, 445, 449, 450, 466, 474, 495, 523, 526, 545, 546, 548, 565, 569, 577, 589, 590, 595, 620], "ζ = 1/2": [53, 57, 76, 78, 107, 118, 123, 126, 127, 133, 134, 141, 143, 146, 149, 156, 168, 172, 208, 209, 217, 218, 218, 221, 340, 380, 387, 394, 406, 437, 448, 457, 457, 462, 478, 497, 524, 528, 544, 547, 550, 565, 570, 575, 589, 590, 594, 624]}, "(0, 0, ζ)": {"ζ = 0": [0, 0, 0, 85, 90, 92, 115, 116, 120, 123, 123, 129, 155, 157, 157, 158, 158, 203, 204, 217, 219, 220, 232, 235, 377, 391, 392, 394, 407, 413, 432, 436, 448, 452, 470, 471, 521, 545, 545, 546, 564, 568, 578, 579, 581, 590, 596, 599], "ζ = 1/4*": [37, 39, 81, 85, 87, 94, 98, 104, 104, 127, 128, 128, 135, 138, 139, 154, 155, 215, 216, 218, 226, 230, 231, 241, 380, 386, 388, 392, 407, 418, 429, 429, 454, 456, 468, 471, 526, 531, 533, 543, 569, 574, 581, 583, 586, 596, 596, 597], "ζ = 1/2": [66, 66, 68, 68, 90, 90, 95, 95, 114, 114, 118, 118, 144, 144, 146, 146, 166, 166, 230, 230, 232, 232, 244, 244, 383, 383, 386, 386, 415, 415, 424, 424, 461, 461, 467, 467, 522, 522, 536, 536, 576, 576, 584, 584, 591, 591, 600, 600]}}, "density_of_states": {"bin_width_cm-1": 40, "percent_of_modes": [0, 4, 15, 14, 4, 12, 1, 0, 1, 6, 9, 9, 1, 7, 13, 3]}, "mean_frequency_cm-1": 321, "mean_frequency_by_element_cm-1": {"Zn": 177, "In": 160, "O": 413, "N": 533}, "debye_temperature_of_the_mean_frequency_K": 615, "widest_gap_cm-1": 89, "branch_groups": [{"branches": 24, "range_cm-1": [0, 248], "kinetic_energy_percent": {"In": 47, "Zn": 47}}, {"branches": 24, "range_cm-1": [337, 624], "kinetic_energy_percent": {"N": 47, "O": 47}}], "zero_point_energy_meV_per_atom": 59.6, "vibrational_free_energy_meV_per_atom": {"50 K": 59, "100 K": 57, "200 K": 46, "298 K": 26, "600 K": -71, "1000 K": -255}, "vibrational_entropy_J_per_K_mol_atoms": {"50 K": 1.9, "100 K": 6.6, "200 K": 15.4, "298 K": 22.6, "600 K": 37.9, "1000 K": 50.1}, "isochoric_heat_capacity_J_per_K_mol_atoms": {"50 K": 4.3, "100 K": 9.4, "200 K": 16.1, "298 K": 19.8, "600 K": 23.4, "1000 K": 24.4}, "isochoric_specific_heat_at_298_K_J_per_g_K": 0.377, "mean_on_site_force_constant_N_per_m": {"Zn": 152, "In": 252, "O": 169, "N": 245}, "rms_displacement_along_one_axis_at_298_K_Å": {"Zn": 0.083, "In": 0.077, "O": 0.081, "N": 0.081}, "rms_displacement_along_one_axis_at_0_K_Å": {"Zn": 0.042, "In": 0.035, "O": 0.054, "N": 0.053}, "rms_displacement_by_axis_at_298_K_Å": {"Zn": {"a": 0.083, "b": 0.08, "c": 0.088}, "In": {"a": 0.076, "b": 0.076, "c": 0.079}, "O": {"a": 0.08, "b": 0.08, "c": 0.083}, "N": {"a": 0.08, "b": 0.078, "c": 0.084}}}, "ground_state": {"method": "r²SCAN", "program": "dft", "energy_above_hull_meV_per_atom": 33, "magnetic_order": "none"}, "notes_on_the_results": {"notes": ["The zone's boundary is listed only where a wave doubles the cell. The softest mode there has 79% of its kinetic energy on In and 10% on Zn, and moves the atoms mostly along c."]}, "run_times": {"this_property": ["r²SCAN single point (16 atoms, 256 k-points): 59 s on 4 vCPUs (AMD EPYC).", "r²SCAN single point, 108 runs: from 19 s (16 atoms, 256 k-points) to 2.6 min (32 atoms, 128 k-points) on 16 vCPUs, summing to 84 min.", "r²SCAN DFPT permittivity and Born charges with their ground state (16 atoms, 200 k-points, further k-points of its own for the field's response): 87 s on 16 vCPUs (AMD EPYC).", "phonopy, phonon spectrum and thermal properties from given force constants (16 atoms): 6 s on 4 vCPUs (Intel Xeon).", "phonopy, phonon density of states from given force constants (16 atoms): 3 s on 4 vCPUs (Intel Xeon).", "phonopy, phonon dispersion from given force constants (16 atoms): 2 s on 4 vCPUs (Intel Xeon).", "Together these used 23 vCPU-hours."]}}